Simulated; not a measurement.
{"formula": "BiInSe2", "space_group": "C2/m", "property": "surface energy and work function", "of": {"face": "(1 0 0)", "termination": "half a plane of Bi, with half a plane of Bi at 0.11 Å and 2 Se at 2.91 Å beneath it as cut"}, "method": {"name": "r²SCAN+rVV10 on a slab", "program": "dft", "known_error": "In our r²SCAN tests, work functions were 0.2 eV too low on average and up to 0.7 (37 faces of 16 crystals), and five elements' mean surface energies within 21% of measurement; compounds' are untested."}, "notes": ["The surface stress is rough: in our test on one face of a metal, it went from 0.8 to 1.9 N/m with the mesh and the thickness.", "The cut isn't flat, but goes round some atoms.", "The cut breaks 7.2 Bi–Se (2.80 to 3.10 Å) bonds per nm², for the two new faces together.", "The slab is bare and stoichiometric. A learned potential (PET-OMat) chose its cut and starting positions, from which r²SCAN+rVV10 relaxed it, with its middle held. A reconstruction may have been missed, and no other thickness was tried.", "The values leave out spin–orbit coupling."], "caution": "Some of these results are doubtful; see the notes after them.", "structure": {"cell": {"a": 17.454, "b": 4.116, "c": 6.714, "beta": 90.51}, "sites": [["Bi", "4i", 0.247, 0, 0.6695], ["In", "2a", 0, 0, 0], ["In", "2d", 0, 0.5, 0.5], ["Se", "4i", 0.0865, 0, 0.6612], ["Se", "4i", 0.4141, 0, 0.8302]], "relaxed_in": "r²SCAN+rVV10", "starting_structure": "a calculated one from the Alexandria database", "slab": {"atoms": 32, "thickness_A": 17.5, "surface_cell": {"a": 4.12, "b": 13.43, "gamma": 90.0}}}, "values": {"surface_energy_J_per_m2": 0.38, "work_function_eV": 3.85, "tensile_surface_stress_averaged_over_directions_N_per_m": -0.3, "outer_atoms_move_out_from_slab_middle_A": {"Bi": -0.42}}, "ground_state": {"method": "r²SCAN+rVV10", "program": "dft", "energy_above_hull_meV_per_atom": 42, "magnetic_order": "none"}, "notes_on_the_results": {"notes": ["The atoms of so soft a crystal can stay where the learned potential left them, with forces under the limit, so the outer atoms' moves are unsure.", "The remaining notes are on the crystal's structure and ground state.", "Spin–orbit coupling takes the ground state's density of states at the Fermi level from 0.02 to 0.04 per eV per atom."]}, "run_times": {"this_property": ["The learned potential PET-OMat, first guess at the structure, which DFT may not use (8 atoms): 8 s on 4 vCPUs (Intel Xeon).", "The learned potential PET-OMat, screening and relaxations of candidate slabs, 3 runs (at most 128 atoms): from 54 s (1 face) to 6.2 min (15 faces) on 16 vCPUs (AMD EPYC), summing to 8.1 min.", "r²SCAN+rVV10 relaxation in a fixed cell, 5 runs (cell with vacuum): from 34 s (16 atoms, 45 k-points, 8 steps) to 4.9 min (32 atoms, 25 k-points, 7 steps) on 16 vCPUs, summing to 12 min.", "r²SCAN+rVV10 single point, 9 runs: from 20 s (8 atoms, 980 k-points) to 2.1 min (32 atoms, 49 k-points, cell with vacuum) on 16 vCPUs, summing to 11 min.", "r²SCAN+rVV10 single point with band energies (32 atoms, 49 k-points, bands at 20 k-points, cell with vacuum): 3.8 min on 16 vCPUs (Intel Xeon).", "Together these used 9.4 vCPU-hours.", "These runs were for 5 cuts of its faces together."]}}